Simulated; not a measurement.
{"formula": "Mn2ZrGe4O12", "space_group": "P4/nbm", "property": "band gap and magnetic moments under pressure", "method": {"name": "r²SCAN+U (U = 1.7 eV on Mn), from cells of slightly less and more volume with the shape and atoms relaxed, at 0 K", "program": "dft", "known_error": "In our tests of r²SCAN on nine mostly stiff crystals without moments, the gap's dE/d ln V was on average 1.0 eV from the measured one and its dE/dP 7 meV per GPa, though a soft crystal's error per GPa can be many times that, and those tests say nothing of a magnet's slopes."}, "notes": ["The remaining notes are on the crystal's structure and ground state.", "In our tests on oxides of divalent Mn or Ni, the gap in r²SCAN with a U was mostly too narrow, by up to 1.8 eV.", "r²SCAN+U can choose the wrong magnetic order, or give one to a crystal that really has none."], "structure": {"origin_choice": 2, "cell": {"a": 9.684, "c": 4.866}, "sites": [["Mn", "4e", 0, 0, 0], ["Zr", "2a", 0.25, 0.25, 0], ["Ge", "8l", 0.5165, 0.25, 0.5], ["O", "8m", 0.1264, 0.8736, 0.3361], ["O", "16n", 0.073, 0.1683, 0.2374]], "relaxed_in": "r²SCAN+U (U = 1.7 eV on Mn)", "starting_structure": "a calculated one from the Open Quantum Materials Database"}, "values": {"gap_slope_with_pressure_meV_per_GPa": -21.6, "gap_slope_with_log_volume_eV": 3.08, "least_direct_gap_slope_with_log_volume_eV": 3.08, "log_moment_slope_with_log_volume": 0.04, "hydrostatic_bulk_modulus_GPa": 142}, "ground_state": {"method": "r²SCAN+U", "program": "dft", "energy_above_hull_meV_per_atom": 0, "band_gap_eV": 2.37, "magnetic_order": "antiferromagnetic"}, "notes_on_the_results": {"notes": ["With 2% less and more volume (steps of 0.02 in ln V), and the shape and atoms relaxed, in the same magnetic order, the pressure changes by +2.95 and −2.75 GPa, which is a bulk modulus of 142 GPa. Each 1% of volume changes a by 0.33% and c by 0.34%.", "The r²SCAN+U gap changes by −64 meV when squeezed and by +59 meV when stretched, so dE/d ln V is 3.08 eV and dE/dP is −21.6 meV per GPa.", "The gap stays direct, so the least direct gap has nearly the same slope.", "The integral of the spin density's size, which is 0.52 μB per atom, changes by −0.08% when squeezed and by +0.08% when stretched, so d ln m/d ln V is 0.04."]}, "run_times": {"this_property": ["r²SCAN+U relaxation in a fixed cell, 5 runs (38 atoms, 80 k-points, spin-polarised): from 64 s (2 steps) to 2.4 min (4 steps) on 16 vCPUs (Intel Xeon), summing to 7.7 min.", "r²SCAN+U single point with band energies, 3 runs (38 atoms, 80 k-points, bands at 52 k-points, spin-polarised): 83 to 90 s each on 16 vCPUs (Intel Xeon), summing to 4.3 min.", "Together these used 3.2 vCPU-hours."]}}